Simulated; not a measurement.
{"formula": "Rb2PtH2", "space_group": "I4/mmm", "property": "Bader charges", "method": {"name": "r²SCAN+rVV10, with Bader's analysis of the density", "program": "our DFT code", "known_error": "In our tests on over 100 crystals, our DFT code's and VASP's mean charges of an element differed by 0.01 e in the median, and by about 0.3 e at most, in perchlorates, where our DFT code's match a calculation with all the electrons."}, "notes": ["A Bader charge is not an oxidation state: in a salt it's usually smaller, and in an alloy it also counts how the atoms share the space.", "Our own script averages the atoms' charges, and gives any maximum of the density on a bond between two like atoms of a non-metal or metalloid to those atoms.", "The values leave out spin–orbit coupling.", "The remaining notes are on the crystal's structure and ground state.", "The gap in r²SCAN+rVV10 is typically 20 to 30% too narrow, by our tests.", "With spin–orbit coupling a gap in r²SCAN+rVV10 is usually too narrow, so it needn't be nearer the real one than the gap without."], "caution": "The crystal's structure or ground state is in some doubt; see the notes after the results.", "values": {"mean_charges_e": {"Rb": 0.78, "Pt": -0.76, "H": -0.4}, "mean_basin_volumes_Å3": {"Rb": 29.7, "Pt": 40.6, "H": 11.3}}, "structure": {"cell": {"a": 5.728, "c": 7.858}, "sites": [["Rb", "4d", 0, 0.5, 0.25], ["Pt", "2a", 0, 0, 0], ["H", "4e", 0, 0, 0.211]], "relaxed_in": "r²SCAN+rVV10", "starting_structure": "a calculated one from the Alexandria database"}, "ground_state": {"method": "r²SCAN+rVV10", "program": "our DFT code", "energy_above_hull_meV_per_atom": 10, "magnetic_order": "none"}, "notes_on_the_results": {"notes": ["The basins leave out 5% of the cell, where the density is under 0.001 electrons per bohr³.", "The remaining notes are on the crystal's structure and ground state.", "Learned potentials relaxed some other structures of this formula and put them higher, and DFT didn't calculate them, so one may still be lower."]}, "run_times": {"this_property": ["Our DFT code, r²SCAN+rVV10 single point with Bader charges (5 atoms, 7×7×7 k-mesh): 15 s on 4 vCPUs (Intel Xeon)."]}}